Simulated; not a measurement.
{"formula": "In2HfF6", "space_group": "P-3m1", "property": "effective masses", "method": {"name": "r²SCAN+rVV10 without spin–orbit coupling or phonons, as the bare bands' conductivity masses, averaged over each edge's carriers at 300 K", "program": "The DFT code and BoltzTraP2 26.3.1", "known_error": "In our tests against HSE06 with spin–orbit coupling, r²SCAN's mean masses were 8% off for the electrons of 12 semiconductors and 13% off for the holes of nine, which were mostly too light."}, "notes": ["A carrier's mass is the harmonic mean over directions.", "The distance to the next band is the least at one k-point, among the states within 0.1 eV of the edge."], "caution": "The crystal's structure or ground state is in some doubt; see the notes after the results.", "values": {"electron_mass_mₑ": 0.63, "electron_masses_by_direction_mₑ": {"in the ab plane": 0.5, "along c": 1.4}, "electron_density_of_states_mass_mₑ": 1.1, "effective_density_of_conduction_states_at_300_K_per_cm3": 2.8e+19, "conduction_bottom_at": "K", "distance_to_the_next_conduction_band_eV": 2.42, "hole_mass_mₑ": 0.32, "hole_masses_by_direction_mₑ": {"in the ab plane": 0.22, "along c": 5.4}, "hole_density_of_states_mass_mₑ": 0.58, "effective_density_of_valence_states_at_300_K_per_cm3": 1.1e+19, "valence_top_at": "Γ", "distance_to_the_next_valence_band_eV": "over 3"}, "structure": {"cell": {"a": 5.722, "c": 6.369}, "sites": [["In", "2d", "1/3", "2/3", 0.4284], ["Hf", "1a", 0, 0, 0], ["F", "6i", 0.1637, 0.8363, 0.1833]], "relaxed_in": "r²SCAN+rVV10", "starting_structure": "a calculated one, made by putting other elements into a structure from the Materials Project or the Crystallography Open Database and relaxing it with the learned potential PET-OMat"}, "ground_state": {"method": "r²SCAN+rVV10", "program": "dft", "energy_above_hull_meV_per_atom": 66, "magnetic_order": "none"}, "notes_on_the_results": {"notes": ["Holes, whose edge lies at Γ: 0.22 mₑ in the ab plane and 5.41 along c, with a harmonic mean of 0.32. Their density-of-states mass, with all bands and valleys, is 0.58 mₑ. At the edge's own wavevector, the next band lies 3.93 eV lower. Among the states within 0.1 eV of the edge, that vertical distance falls to about 3.28 eV.", "The remaining notes are on the crystal's structure and ground state.", "At its size, the gap in r²SCAN+rVV10 is typically 20 to 40% too narrow, by our tests, and can be under half the real one."]}, "run_times": {"this_property": ["r²SCAN+rVV10 single point with band energies (9 atoms, 4×4×4 k-mesh, bands at 44 k-points): 8 s on 4 vCPUs (AMD EPYC).", "r²SCAN+rVV10 single point with band energies, 5 runs (9 atoms, 4×4×4 k-mesh): from 6 s (bands at 157 k-points) to 10 s (bands at 234 k-points) on 16 vCPUs (AMD EPYC), summing to 41 s.", "BoltzTraP2, band interpolation and Boltzmann transport (9 atoms, 2 bands, 488 irreducible k-points): 28 s on 4 vCPUs (AMD EPYC).", "Together these used 13 vCPU-minutes."]}}